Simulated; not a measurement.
{"formula": "Sr2PdPt", "space_group": "P2_1/m", "property": "relaxed structure and formation energy", "method": {"name": "r²SCAN", "program": "our DFT code", "known_error": "On alloys and other crystals with few anions or none in our tests, it missed measured formation enthalpies by 0.05 eV per atom and volumes by 1.5% on average. Its competing phases and elements may have used any of our builds. Put on one zero, their energies agreed within 0.13 meV per atom in nine of ten, but about one magnetic run in fifty ended in another state."}, "notes": ["A learned potential took the relaxation's first steps, and DFT finished it. No distortion of lower symmetry was looked for, except any that an order of spins or orbitals brings, so the crystal may be unstable against one.", "The values with spin–orbit coupling rest on a further run, with no atom moved. All the others leave it out. In our tests on six compounds, our DFT code and VASP differed by 0.01 eV per atom on average in the coupling's effect on the formation energy.", "The hull is built from a list of measured and predicted phases of these elements, in the same method. Most of those were relaxed by a learned potential and then loosely by DFT, which in a few left the potential's cell as it was.", "In our tests the cohesive energies of 22 transition metals missed by 0.4 eV per atom on average, and a compound carries its elements' errors in proportion.", "The states at the Fermi level are averaged over about 0.1 eV.", "A label such as Sr1 counts that element's sites, in the structure's order.", "The formation energy is relative to fcc Sr (ferromagnetic in r²SCAN, unlike the real metal; the moments lower that metal by about 8 meV per Sr atom), fcc Pd (ferromagnetic in r²SCAN, unlike the real metal; the moments lower that metal by about 10 meV per Pd atom) and fcc Pt."], "values": {"formation_energy_eV_per_atom": -0.748, "energy_above_hull_meV_per_atom": 7, "cohesive_energy_eV_per_atom": 4.09, "band_gap_eV": 0.0, "states_at_fermi_level_per_eV_per_atom": 0.18, "unenhanced_sommerfeld_coefficient_mJ_per_K2_per_mol_of_atoms": 0.42, "density_g_per_cm3": 7.42, "volume_Å3_per_atom": 26.68, "magnetic_order": "none", "formation_energy_with_spin_orbit_eV_per_atom": -0.714, "band_gap_with_spin_orbit_eV": 0.0, "states_at_fermi_level_with_spin_orbit_per_eV_per_atom": 0.17, "dimensions_of_bonding": 3, "is_polar": false, "nearest_neighbours_Å": {"Pd–Pt": 2.76, "Sr–Pd": 3.15}, "neighbours": {"Sr1": "3 Pd (1 at 3.16 and 2 at 3.20 Å), 4 Pt (2 at 3.17, 1 at 3.20 and 1 at 3.22 Å) and 6 Sr (2 at 3.88, 2 at 3.91 and 2 at 3.96 Å)", "Sr2": "4 Pd (1 at 3.15, 2 at 3.20 and 1 at 3.24 Å), 3 Pt (2 at 3.16 and 1 at 3.18 Å) and 6 Sr (2 at 3.84, 2 at 3.96 and 2 at 4.00 Å)", "Pd": "2 Pt at 2.76 Å (109° apart) and 7 Sr at 3.15 to 3.24 Å", "Pt": "2 Pd at 2.76 Å (109° apart) and 7 Sr at 3.16 to 3.22 Å"}, "lowest_mixture_of_other_formulas": [{"formula": "Sr2Pd3", "space_group": "Cmce", "share_of_atoms": 0.417, "formation_energy_eV_per_atom": -0.644, "structure_is_from": "OQMD"}, {"formula": "Sr3Pt2", "space_group": "R-3", "share_of_atoms": 0.417, "formation_energy_eV_per_atom": -0.808, "structure_is_from": "the Materials Project"}, {"formula": "SrPt", "space_group": "P6_3/mmc", "share_of_atoms": 0.167, "formation_energy_eV_per_atom": -0.902, "structure_is_by_analogy": true}], "energy_above_that_mixture_meV_per_atom": 7}, "structure": {"cell": {"a": 5.987, "b": 4.504, "c": 8.462, "beta": 110.72}, "sites": [["Sr", "2e", 0.2182, 0.25, 0.433], ["Sr", "2e", 0.2228, 0.25, 0.9273], ["Pd", "2e", 0.6436, 0.25, 0.7852], ["Pt", "2e", 0.6426, 0.25, 0.2858]], "relaxed_in": "r²SCAN", "before_relaxation": {"source": "a calculated one from the Alexandria database", "space_group": "P2_1/m", "cell": {"a": 6.028, "b": 4.545, "c": 8.486, "beta": 110.65}, "sites": [["Sr", "2e", 0.2183, 0.25, 0.4332], ["Sr", "2e", 0.2229, 0.25, 0.9273], ["Pd", "2e", 0.6463, 0.25, 0.7856], ["Pt", "2e", 0.645, 0.25, 0.2861]]}}, "notes_on_the_results": {"notes": ["Learned potentials relaxed some other structures of this formula and put them higher, and DFT didn't calculate them. The nearest is in space group Fm-3m, and is estimated to lie about 70 meV per atom higher.", "The relaxed crystal is itself among the listed phases, one from Alexandria.", "No lower state came from starting with parallel spins.", "It has no gap, as the valence and conduction bands overlap, by at least 0.35 eV.", "With spin–orbit coupling it has no gap, as the valence and conduction bands overlap by at least 0.29 eV. Without it there is none, as they overlap by at least 0.35 eV. The two overlaps come from different k-points, so a change in them needn't all be the coupling's."]}, "run_times": {"relaxation_and_ground_state": ["The learned potential PET-MAD, first guess at the structure, which DFT may not use (8 atoms): 13 s on 4 vCPUs (AMD EPYC).", "Our DFT code, r²SCAN single point, 4 runs (8 atoms): from 10 s (160 k-points, light settings) to 19 s (160 k-points, spin-polarised, light settings) on 4 vCPUs (AMD EPYC), summing to 61 s.", "Our DFT code, r²SCAN single point (8 atoms, 420 k-points): 11 s on 16 vCPUs (AMD EPYC).", "Our DFT code, r²SCAN relaxation (8 atoms, 200 k-points, 5 steps): 13 s on 16 vCPUs (AMD EPYC).", "Our DFT code, r²SCAN single point with band energies, 2 runs (8 atoms, 240 k-points): 10 s (bands at 55 k-points) and 15 s (bands at 311 k-points) on 16 vCPUs (AMD EPYC).", "Our DFT code, r²SCAN single point with band energies (8 atoms, 240 k-points, bands at 30 k-points): 18 s on 4 vCPUs (AMD EPYC).", "Our DFT code, r²SCAN single point with density of states (8 atoms, 96 k-points, 768-point k-mesh for the density of states): 17 s on 16 vCPUs (AMD EPYC).", "Our DFT code, r²SCAN+SOC single point with density of states (8 atoms, 96 k-points, 768-point k-mesh for the density of states): 38 s on 16 vCPUs (AMD EPYC).", "Our DFT code, r²SCAN+SOC single point with band energies (8 atoms, 96 k-points, bands at 16 k-points): 16 s on 16 vCPUs (AMD EPYC).", "Together these used 38 vCPU-minutes."]}}